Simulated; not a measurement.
{"formula": "NbSiSb", "space_group": "P4/nmm", "property": "vacancy", "of": {"defect": "Sb vacancy", "charge": 0}, "method": {"name": "r²SCAN supercell, relaxed in a fixed cell", "program": "dft", "known_error": "In 25 pure metals the vacancy's energy was 0.3 eV from the measured one on average and up to 1.1 eV off; no alloy or metallic compound was checked, and of magnetic compounds only two oxides, whose O vacancies were 0.3 and 0.9 eV too high."}, "notes": ["It is in a supercell of 48 atoms that repeats every 10.3 Å.", "In the compound the chemical potential of Sb is at most its element's, and wherever it is lower, the vacancy costs less by as much.", "The values leave out spin–orbit coupling."], "caution": "Some of these results are doubtful; see the notes after them.", "structure": {"origin_choice": 2, "cell": {"a": 3.655, "c": 8.213}, "sites": [["Nb", "2c", 0.25, 0.25, 0.2391], ["Si", "2a", 0.75, 0.25, 0], ["Sb", "2c", 0.25, 0.25, 0.6165]], "relaxed_in": "r²SCAN", "starting_structure": "a calculated one from the Materials Cloud three-dimensional crystals database, as copied in the data set Massive Atomic Diversity"}, "values": {"formation_energy_with_its_atom_put_in_its_element_eV": 2.73, "the_same_with_no_atom_moved_eV": 3.01, "element_as": "rhombohedral Sb (space group R-3m)", "change_of_net_moment_muB": 0.0}, "ground_state": {"method": "r²SCAN", "program": "dft", "energy_above_hull_meV_per_atom": 0, "magnetic_order": "none"}, "notes_on_the_results": {"notes": ["Relaxing moves the nearest atoms: 5 Nb by 0.03 Å outwards; 4 Sb by 0.09 Å inwards.", "The defect shifts the Fermi level of so small a cell, so the energy can lie 0.5 eV above a lone defect's.", "A learned potential (PET-OMat) gave DFT its first guess, and found no other low minimum by pushing the atoms around this vacancy."]}, "run_times": {"this_property": ["The learned potential PET-OMat, relaxations of a supercell with a vacancy (47 atoms, 1 defect position): 30 s on 16 vCPUs (AMD EPYC).", "r²SCAN relaxation in a fixed cell, 2 runs (16 k-points): 9 s (48 atoms, 4 steps) and 16 s (47 atoms, 5 steps) on 16 vCPUs (AMD EPYC).", "r²SCAN single point, 3 runs (47 atoms): from 21 s (16 k-points, spin-polarised) to 56 s (200 k-points) on 16 vCPUs (AMD EPYC), summing to 1.8 min.", "r²SCAN single point, 3 runs: from 6 s (6 atoms, 128 k-points) to 41 s (47 atoms, 16 k-points) on 4 vCPUs (AMD EPYC), summing to 64 s.", "Together these used 47 vCPU-minutes.", "Its runs, timed or not, include those on the perfect crystal, but not any shared ones behind its element's energy."]}}